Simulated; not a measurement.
{"film": "amorphous In–Ga–Zn oxide (In:Ga:Zn = 1:4:1)", "defect": "an oxygen vacancy", "method": "Plane-wave PAW DFT in VASP 6.6.1, with the potentials In_d, Ga_d_GW, Zn, O and H, at 450 eV, in a periodic amorphous cell of about 72 metal atoms, made self-consistent at the one k-point (¼, ¼, ¼). Each run begins with a rough one in PBEsol, which in a charged cell gives a BRMIX warning, as it starts from neutral atoms. Every run is a single point at a structure that r²SCAN relaxed in our DFT code, in a cell that a learned potential had quenched. A defect's structure is a minimum from a search about one site. It needn't be the lowest there, nor its charge the stable one. The cell has one defect for about 100 O, and a uniform background cancels any charge. Its O are matched to the perfect film's by the least movement, which also names any vacant site, and a distance from the defect is from the nearest of that site and its H. r²SCAN and LAK are meta-GGAs, and HSE06 is a screened hybrid. A hyperfine coupling, as ESR or ENDOR sees it, is between the cell's one unpaired electron and a nucleus, with the atoms at rest, scalar relativity and no spin–orbit coupling. It has an isotropic (Fermi contact) part and a dipolar one, and its principal values include both. The core's polarisation is included for O, and left out for the metals. The nuclear g-factors are 5.586 for ¹H, −0.758 for ¹⁷O, 1.231 for ¹¹⁵In, 1.344 for ⁶⁹Ga and 0.350 for ⁶⁷Zn, from PySCF's table. An atom's spin is that within its own sphere, so the atoms' spins add up to less than one, and H's small sphere holds only about 37% of a neutral H atom's. The spread is the share of the atoms over which the spin lies, by the participation ratio of their spins' sizes. The pattern's standard deviation is that in field of all the ESR lines together, resolved splittings included, from the couplings of all the cell's In, Ga and H, taken as those isotopes, over all directions, at a g of 2 and in a much greater field. It isn't one line's width, and where one nucleus gives most of it, ESR may see separate lines. In, Ga and Zn count as bonded to O within 2.65, 2.35 and 2.5 Å, and to H within 2.45, 2.2 and 2.25, and H to O within 1.3.", "film's_making": "The film is modelled by 8 cubic, periodic and stoichiometric cells of 174 atoms, with no surface and no hydrogen of their own. A learned potential cooled each from a melt, at 10 K/ps from 1,900 to 700 K, at no pressure. r²SCAN relaxed the cells to zero pressure, though a cube keeps a shear stress of about 1 GPa, and aged them: it put a vacancy (neutral, and +2) or a proton at each O, or a hydride beside each metal atom, relaxed, undid that and relaxed again, and kept any form that was over 0.04 eV lower with no O–O or metal–metal bond. A wider search can still find lower ones. A sputtered or ALD film isn't made so, and its structure may differ.", "known_errors": "Such a form is almost never the stable one, and many sites have none. Of about 2,100, 99% lay over the mean of the two neighbouring charges in HSE06, and a neutral H atom by 1.7 to 3.2 eV. In eight small radicals in r²SCAN, each element's largest principal values were on average within 3% of those of PySCF with all electrons. In another, whose spin lies in a p orbital of O, r²SCAN's isotropic part there was 50% too large, and HSE06's 4%. At a Zn with spin in its d shell, the core's term that is left out can exceed the isotropic coupling. In six defects' cells in r²SCAN, four k-points moved the largest isotropic coupling by at most 3%, though in three the gap closed, so a larger cell, which wasn't tried, might not hold the electron so. LAK's and HSE06's values are at r²SCAN's structure, and would differ at their own. No second code has repeated a film.", "lab_check": "Against the largest principal values at ten nuclei, of interstitial Zn in ZnSe, H in CaF₂, muonium in MgO and the radicals ZnH, GaO and InO, HSE06's median miss was 5%, with eight within 30%, which passes our bars of 15% and three quarters. r²SCAN's was 5%, and LAK's 6%. But the only Ga and In among them, in GaO and InO, were 46 and 68% too small in HSE06, 30 and 44% in r²SCAN, and 10 and 12% in LAK. We found no measured coupling of a vacancy, or in a film.", "series": "Hyperfine couplings: oxygen vacancies in amorphous In–Ga–Zn oxide (In:Ga:Zn = 1:4:1)", "cell": {"name": "cell 7, site 128", "atoms_with_no_defect": "In12 Ga48 Zn12 O102", "side_Å": 12.89, "film's_density_g/cm³": 5.53}, "charge": "+1", "metals_about_the_vacant_site_in_the_perfect_film": "Ga3", "electrons": "one more than O²⁻, OH⁻, H⁻ and H₂ need", "spin's_spread": {"r²SCAN": 0.041, "LAK": 0.043, "HSE06": 0.037}, "atom_with_the_most_spin_in_its_sphere": {"r²SCAN": "Ga 24", "LAK": "Ga 24", "HSE06": "Ga 24"}, "nuclei,_which_are_any_H_and_the_atoms_with_the_most_spin_or_contact_density": [{"nucleus": "⁶⁹Ga of atom 24", "neighbours": "O at 1.82, 1.83 and 1.93 Å; nearest metal Ga at 2.89 Å", "from_the_defect_Å": 1.74, "in_the_perfect_film": "O at 1.82, 1.83, 1.83 and 1.93 Å; nearest metal Ga at 2.90 Å", "moved_from_there_Å": 0.15, "spin_in_s,_p_and_d": {"r²SCAN": "0.072 0.096 0.011", "LAK": "0.072 0.094 0.010", "HSE06": "0.074 0.099 0.012"}, "isotropic_coupling_MHz": {"r²SCAN": 1367, "LAK": 1381, "HSE06": 1379}, "principal_values_MHz": {"r²SCAN": [1302, 1306, 1492], "LAK": [1313, 1317, 1513], "HSE06": [1312, 1316, 1509]}}, {"nucleus": "⁶⁹Ga of atom 40", "neighbours": "O at 1.82, 1.83 and 1.89 Å; nearest metal Ga at 2.89 Å", "from_the_defect_Å": 1.87, "in_the_perfect_film": "O at 1.83, 1.85, 1.85 and 1.95 Å; nearest metal Ga at 3.07 Å", "moved_from_there_Å": 0.11, "spin_in_s,_p_and_d": {"r²SCAN": "0.031 0.054 0.015", "LAK": "0.029 0.051 0.014", "HSE06": "0.031 0.057 0.015"}, "isotropic_coupling_MHz": {"r²SCAN": 577, "LAK": 548, "HSE06": 574}, "principal_values_MHz": {"r²SCAN": [534, 536, 660], "LAK": [503, 504, 638], "HSE06": [530, 532, 660]}}, {"nucleus": "¹⁷O of atom 163", "neighbours_(and_how_many_O_each_metal_has)": "Ga at 1.87 Å (4 O), Ga at 1.89 Å (3 O), Ga at 2.00 Å (4 O)", "from_the_defect_Å": 2.84, "moved_from_there_Å": 0.05, "spin_in_s,_p_and_d": {"r²SCAN": "0.007 0.089 0.000", "LAK": "0.007 0.091 0.000", "HSE06": "0.008 0.085 0.000"}, "isotropic_coupling_MHz": {"r²SCAN": -62, "LAK": -66, "HSE06": -62}, "principal_values_MHz": {"r²SCAN": [-43, -44, -98], "LAK": [-48, -49, -101], "HSE06": [-44, -44, -98]}}, {"nucleus": "¹⁷O of atom 167", "neighbours_(and_how_many_O_each_metal_has)": "Ga at 1.82 Å (3 O), Ga at 1.85 Å (4 O), Zn at 2.10 Å (5 O)", "from_the_defect_Å": 3.15, "in_the_perfect_film": "Ga at 1.82 Å (4 O), Ga at 1.84 Å (4 O), Zn at 2.08 Å (5 O)", "moved_from_there_Å": 0.06, "spin_in_s,_p_and_d": {"r²SCAN": "0.002 0.069 0.000", "LAK": "0.002 0.070 0.000", "HSE06": "0.002 0.066 0.000"}, "isotropic_coupling_MHz": {"r²SCAN": -17.5, "HSE06": -15.7}, "principal_values_MHz": {"r²SCAN": [-3.3, -3.6, -45.5], "LAK": [-7.0, -7.3, -47.4], "HSE06": [-2.0, -2.1, -43.0]}}, {"nucleus": "⁶⁹Ga of atom 16", "neighbours": "O at 1.81, 1.88, 1.88 and 1.91 Å; nearest metal Ga at 3.08 Å", "from_the_defect_Å": 4.9, "in_the_perfect_film": "O at 1.82, 1.87, 1.88 and 1.90 Å; nearest metal Ga at 3.10 Å", "moved_from_there_Å": 0.06, "spin_in_s,_p_and_d": {"r²SCAN": "0.001 0.001 0.001", "LAK": "0.001 0.001 0.001", "HSE06": "0.001 0.001 0.001"}, "isotropic_coupling_MHz": {"r²SCAN": 23.2, "LAK": 21.0, "HSE06": 21.2}, "principal_values_MHz": {"r²SCAN": [21.9, 22.2, 25.5], "LAK": [19.6, 19.9, 23.6], "HSE06": [19.9, 20.1, 23.4]}}, {"nucleus": "⁶⁹Ga of atom 47", "neighbours": "O at 1.79, 1.85, 1.87 and 2.00 Å; nearest metal Ga at 2.91 Å", "from_the_defect_Å": 3.93, "in_the_perfect_film": "O at 1.82, 1.84, 1.88 and 1.96 Å; nearest metal Ga at 2.97 Å", "moved_from_there_Å": 0.18, "spin_in_s,_p_and_d": {"r²SCAN": "-0.001 -0.002 0.002", "LAK": "-0.002 -0.003 0.002", "HSE06": "-0.001 -0.002 0.002"}, "isotropic_coupling_MHz": {"r²SCAN": -25.8, "LAK": -31.0, "HSE06": -22.1}, "principal_values_MHz": {"r²SCAN": [-25.2, -25.5, -26.8], "LAK": [-30.4, -30.9, -31.8], "HSE06": [-21.6, -21.7, -22.9]}}], "ESR_pattern's_standard_deviation_mT": {"whole": {"r²SCAN": 59.4, "LAK": 59.5, "HSE06": 59.8}, "without_the_nucleus_that_adds_most": {"r²SCAN": 23.2, "LAK": 22.1, "HSE06": 23.1}}, "run_times": ["r²SCAN single point with spin, and hyperfine couplings, in VASP (173 atoms): 1,553 s on 16 vCPUs (Intel Xeon).", "LAK single point with spin, and hyperfine couplings, in VASP (173 atoms): 2,077 s on 16 vCPUs (Intel Xeon).", "HSE06 single point with spin, and hyperfine couplings, in VASP (173 atoms): 4,526 s on 32 vCPUs (Intel Xeon)."]}